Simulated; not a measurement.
{"formula": "NH6PO4", "space_group": "I-42d", "property": "dielectric response", "method": {"name": "r²SCAN perturbation theory, at 0 K", "program": "dft", "known_error": "In our tests against measurements, in r²SCAN, electronic permittivities of main-group and closed-shell compounds were typically 4% too high (65 crystals), but no tested crystal was molecular or hydrogen-bonded."}, "notes": ["The indices and the reflectance, at normal incidence, hold well below the gap and above the vibrations, and the polarisability is by Clausius and Mossotti's relation. A single permittivity is a mean over directions, and the single index and the reflectance follow from the mean electronic permittivity. The principal indices are listed lowest first, and the birefringence is their spread.", "Tensors have x along a and y in the plane of a and b, and a Born tensor is that of the atom at its site's listed position, with a row for each direction of the field. An element's sites are numbered in the structure's order.", "The listed frequencies are harmonic, at Γ and transverse, with each degenerate set given once, and a negative one is imaginary. Stability away from Γ wasn't calculated.", "The remaining notes are on the crystal's structure and ground state.", "The gap in r²SCAN is typically 20 to 30% too narrow, by our tests."], "caution": "Some of these results are doubtful; see the notes after them.", "structure": {"cell": {"a": 7.371, "c": 7.633}, "sites": [["N", "4a", 0, 0, 0], ["H", "8d", 0.3551, 0.25, 0.125], ["H", "16e", 0.0185, 0.6136, 0.3264], ["P", "4b", 0, 0, 0.5], ["O", "16e", 0.0881, 0.6493, 0.8632]], "relaxed_in": "r²SCAN", "starting_structure": "a calculated one from the Materials Project"}, "values": {"static_permittivity": null, "electronic_permittivity": 2.32, "ionic_permittivity": null, "refractive_index": 1.52, "principal_refractive_indices": [1.475, 1.546, 1.546], "birefringence": 0.071, "reflectance_below_the_gap": 0.043, "electronic_polarisability_Å3_per_formula_unit": 7.56, "static_permittivity_tensor": null, "electronic_permittivity_tensor": [[2.39, 0, 0], [0, 2.39, 0], [0, 0, 2.18]], "born_charges_e": [{"site": "N", "mean": -0.7, "tensor": [[-0.77, 0, 0], [0, -0.77, 0], [0, 0, -0.57]]}, {"site": "H1", "mean": 1.08, "tensor": [[0.27, 0, 0], [0, 2.61, -0.27], [0, -0.69, 0.35]]}, {"site": "H2", "mean": 0.51, "tensor": [[0.26, 0.11, 0.04], [0.14, 0.85, 0.26], [0.04, 0.26, 0.42]]}, {"site": "P", "mean": 3.29, "tensor": [[3.29, -0.42, 0], [0.42, 3.29, 0], [0, 0, 3.29]]}, {"site": "O", "mean": -1.7, "tensor": [[-2.22, -0.4, -0.46], [-0.17, -1.6, -0.43], [-0.57, -0.48, -1.28]]}], "infrared_active_frequencies_cm-1": [-744, -711, 68, 147, 184, 188, 206, 348, 363, 398, 415, 551, 564, 696, 1101, 1183, 1186, 1277, 1282, 1392, 1418, 1499, 1535, 1767, 3286, 3290, 3294], "permittivity_that_each_adds": null, "other_optical_frequencies_cm-1": [114, 179, 214, 314, 343, 478, 488, 488, 548, 688, 883, 985, 1070, 1178, 1288, 1376, 1378, 1457, 1694, 1750, 1797, 3247, 3250, 3281], "highest_polar_longitudinal_frequency_cm-1": 3343}, "measured": ["The measured refractive index is 1.48, for light polarised along c, by oil immersion, on grains (Swanson et al., NBS Circular 539, 1955).", "The measured refractive index is 1.529, for light polarised in the basal plane, by oil immersion, on grains (Swanson et al., NBS Circular 539, 1955).", "An index that is measured with visible or near-infrared light lies above its long-wavelength limit, and the more so the nearer the light is to the gap.", "Measured: refractive index 1.48 (at 546 nm).", "Measured: refractive index 1.52 (tetragonal, 298 K).", "Measured: size of the birefringence 0.045 (single crystal).", "Measured: size of the birefringence 0.045 (single crystal, green light, optically negative)."], "ground_state": {"method": "r²SCAN", "program": "dft", "energy_above_hull_meV_per_atom": 6, "magnetic_order": "none"}, "notes_on_the_results": {"notes": ["The static permittivity is too unsure to count as a result. A vibration at Γ is imaginary, at 744i cm⁻¹, so in r²SCAN the crystal would distort, unless zero-point motion or heat holds it. The ions' response holds only at a minimum. Moving the atoms along the vibration at 744i cm⁻¹ would lower the space group to Fdd2. From the electrons and the real vibrations alone, the static permittivity would be 7.94 in the plane of a and b and 4.44 along c, with a mean of 6.77. That leaves out a polar vibration that came out imaginary or at zero, so a real crystal's value may be far higher for a field along that vibration's dipole.", "The lowest optical vibration's kinetic energy is 71% H and 20% P, and the highest one's 91% H.", "By site, the lowest vibration's kinetic energy is 71% H1 and 20% P.", "A proton lies in a short hydrogen bond, which harmonic vibrations describe poorly.", "The remaining notes are on the crystal's structure and ground state.", "The crystal lies 6 meV per atom above another structure of this formula, one from the Materials Project in space group Fdd2, made of separate H₂PO₄ and NH₄ groups."]}, "run_times": {"this_property": ["r²SCAN DFPT Γ-point phonons, permittivity and Born charges with their ground state (24 atoms, 45 k-points, further k-points of its own for the field's response): 28 s on 16 vCPUs (AMD EPYC)."]}}